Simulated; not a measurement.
{"formula": "Tm2OsB6", "space_group": "Pbam", "property": "Bader charges", "method": {"name": "r²SCAN, with Bader's analysis of the density", "program": "our DFT code", "known_error": "In our tests on ten compounds of lanthanides with 4f in the core, our DFT code's charge on the lanthanide was 0.03 to 0.08 e higher than VASP's, and no other element's differed by more."}, "notes": ["Sites are numbered by element in the order of the structure's list, and are given only where an element's atoms differ by 0.05 e or more.", "A Bader charge is not an oxidation state: in a salt it's usually smaller, and in an alloy it also counts how the atoms share the space.", "Our own script averages the atoms' charges, and gives any maximum of the density on a bond between two like atoms of a non-metal or metalloid to those atoms.", "Electrons between the atoms, as in an electride, count as an atom's unless the density has a maximum there.", "The values leave out spin–orbit coupling.", "The remaining notes are on the crystal's structure and ground state.", "Tm is calculated as trivalent, with its 4f electrons held in the core, so their moment and levels are left out. Its PAW file is pslibrary's, regenerated with an added f projector that was set by agreement with VASP.", "The ground state's values with spin–orbit coupling are our DFT code's without it, plus the changes that VASP finds in r²SCAN, since our DFT code can't add it with our PAW files that hold 4f electrons in the core."], "values": {"mean_charges_e": {"Tm": 1.69, "Os": -0.15, "B": -0.54}, "charges_of_unlike_sites_e": {"Tm1": 1.61, "Tm2": 1.77, "B1": -0.5, "B2": -0.44, "B3": -0.8, "B4": -0.48, "B5": -0.51, "B6": -0.5}, "mean_basin_volumes_Å3": {"Tm": 12.3, "Os": 15.8, "B": 8.8}}, "structure": {"cell": {"a": 9.046, "b": 11.409, "c": 3.609}, "sites": [["Tm", "4g", 0.0561, 0.1264, 0], ["Tm", "4g", 0.1792, 0.414, 0], ["Os", "4g", 0.1372, 0.6787, 0], ["B", "4h", 0.018, 0.2868, 0.5], ["B", "4h", 0.0533, 0.5666, 0.5], ["B", "4h", 0.1085, 0.9699, 0.5], ["B", "4h", 0.1312, 0.815, 0.5], ["B", "4h", 0.2089, 0.2337, 0.5], ["B", "4h", 0.2482, 0.5796, 0.5]], "relaxed_in": "r²SCAN", "starting_structure": "a calculated one from the Materials Project"}, "ground_state": {"method": "r²SCAN", "program": "our DFT code", "energy_above_hull_meV_per_atom": 0, "magnetic_order_without_4f_moments": "none"}, "run_times": {"this_property": ["Our DFT code, r²SCAN single point with Bader charges (36 atoms, 240 k-points): 40 s on 16 vCPUs (AMD EPYC)."]}}